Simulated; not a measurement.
{"series": "Ru(Me-amd)2* + O* → Ru(CH3NC(CH3)NCH2)(Me-amd)* + OH* (Me-amd is N,N'-dimethylacetamidinate, C4H9N2), on the clean faces of conductors", "what_changes": "the face", "about": "These values are gathered from the members' own records, and the series may have further members that aren't given here. A pair of members is compared in the methods that have both. The methods disagree on it if two put it in opposite orders, each by more than any stated margin, and it's otherwise too close to tell if one is within that margin. Signs are counted likewise. A percentage is null where the mean size is within the margin. Agreement between methods doesn't show that they're right.", "quantities": [{"quantity": "the reaction's energy, in eV", "methods_and_checks": ["Plane-wave PAW DFT. rev-vdW-DF2 made the structures and vibrations, from starts that learned potentials proposed, and r²SCAN+rVV10, optB88-vdW and RPBE are single points on those structures. optB88-vdW is close kin to rev-vdW-DF2, so their agreement shows little, and RPBE has no dispersion, so it binds large fragments too weakly. A star marks what is adsorbed. Each fragment is alone in its cell on a clean face, where a film that grows is crowded and rough. Energies are electronic, with no zero-point energy unless they say so. Against 9 binding energies of H, O and small molecules on Ru, Rh and Ir, derived from measurements, the mean absolute error was 0.33 eV (29% of the mean size) in rev-vdW-DF2, 0.49 (43%) in r²SCAN+rVV10, 0.33 (29%) in optB88-vdW and 0.29 (25%) in RPBE. In rev-vdW-DF2, all of them were too strong. RPBE's error is mostly that of NH₃ and two alkanes, which it binds too weakly or not at all. In rev-vdW-DF2, 7 differences between them of over 0.2 eV (0.61 on average) were 25% off, and 100% had the right sign. So rev-vdW-DF2 missed our pass mark (0.2 eV and 25%, with differences under 50% off and 85% right in sign). Trends between faces are barely tested. No measured case had a halogen, a precursor or a large ligand, or was on Mo or a compound. In all 26 whole reactions that were checked against tabulated enthalpies (of metal halides, carbonyls and RuO₄), all four methods put the way from the gaseous precursor to the film too far uphill, by a mean 1.6 to 1.9 eV a molecule (47% to 57% of the mean size). Their spread doesn't show this error, and how it's shared among the steps is unknown."], "members": [{"member": "Ru(0001)", "rev-vdW-DF2": 0.3, "r²SCAN+rVV10": 0.34, "optB88-vdW": 0.36, "RPBE": 0.39}, {"member": "Ru(10-11)", "rev-vdW-DF2": 0.24, "r²SCAN+rVV10": 0.16, "optB88-vdW": 0.31, "RPBE": 0.39}, {"member": "Ru(10-15)", "rev-vdW-DF2": 0.24, "r²SCAN+rVV10": 0.09, "optB88-vdW": 0.24, "RPBE": 0.12}], "agreement": {"margin": 0.05, "all methods but RPBE": {"on_each_member's_sign": {"agree": 3, "disagree": 0}, "on_each_pair's_order": {"agree": 1, "disagree": 0, "too_close_to_tell": 2}}, "all methods": {"on_each_member's_sign": {"agree": 3, "disagree": 0}, "on_each_pair's_order": {"agree": 1, "disagree": 0, "too_close_to_tell": 2}}, "r²SCAN+rVV10 against rev-vdW-DF2": {"on_each_member's_sign": {"agree": 3, "disagree": 0}, "on_each_pair's_order": {"agree": 2, "disagree": 0, "too_close_to_tell": 1}, "mean_difference": -0.0633, "mean_absolute_difference_as_percent_of_the_mean_size": 34.6, "mean_absolute_difference_in_changes_between_members_as_percent_of_their_mean_size": null}, "optB88-vdW against rev-vdW-DF2": {"on_each_member's_sign": {"agree": 3, "disagree": 0}, "on_each_pair's_order": {"agree": 1, "disagree": 0, "too_close_to_tell": 2}, "mean_difference": 0.0433, "mean_absolute_difference_as_percent_of_the_mean_size": 16.7, "mean_absolute_difference_in_changes_between_members_as_percent_of_their_mean_size": null}, "RPBE against rev-vdW-DF2": {"on_each_member's_sign": {"agree": 3, "disagree": 0}, "on_each_pair's_order": {"agree": 1, "disagree": 0, "too_close_to_tell": 2}, "mean_difference": 0.04, "mean_absolute_difference_as_percent_of_the_mean_size": 46.2, "mean_absolute_difference_in_changes_between_members_as_percent_of_their_mean_size": null}}}, {"quantity": "the barrier, as the rise from the reactants to the highest of them, the top and the products, in eV", "methods_and_checks": ["Plane-wave PAW DFT. rev-vdW-DF2 made the structures and vibrations, from starts that learned potentials proposed, and r²SCAN+rVV10, optB88-vdW and RPBE are single points on those structures. optB88-vdW is close kin to rev-vdW-DF2, so their agreement shows little, and RPBE has no dispersion, so it binds large fragments too weakly. A star marks what is adsorbed. Each fragment is alone in its cell on a clean face, where a film that grows is crowded and rough. Energies are electronic, with no zero-point energy unless they say so. Against 15 barriers of small molecules on Ru, Rh, Ir and NiAl, derived from measurements (three are those of functionals that match molecular beams, one of them RPBE), the mean absolute error was 0.41 eV (46% of the mean size) in rev-vdW-DF2, 0.50 (55%) in r²SCAN+rVV10, 0.35 (39%) in optB88-vdW and 0.16 (18%) in RPBE. On average rev-vdW-DF2 put the 7 from the gas 0.56 eV (77%) too low, the 5 splittings on the surface 0.29 eV (31%) too low and the 3 recombinations 0.28 eV (22%) too high. In rev-vdW-DF2, 29 differences between them of over 0.2 eV (0.87 on average) were 58% off, and 86% had the right sign. So rev-vdW-DF2 missed our pass mark (0.2 eV and 25%, with differences under 50% off and 85% right in sign). RPBE met it. Trends between faces are barely tested. No measured case had a halogen, a precursor or a large ligand, or was on Mo or a silicide. In all 26 whole reactions that were checked against tabulated enthalpies (of metal halides, carbonyls and RuO₄), all four methods put the way from the gaseous precursor to the film too far uphill, by a mean 1.6 to 1.9 eV a molecule (47% to 57% of the mean size). Their spread doesn't show this error, and how it's shared among the steps is unknown."], "members": [{"member": "Ru(0001)", "rev-vdW-DF2": 1.48, "r²SCAN+rVV10": 1.55, "optB88-vdW": 1.55, "RPBE": 1.59}, {"member": "Ru(10-11)", "rev-vdW-DF2": 1.21, "r²SCAN+rVV10": 1.24, "optB88-vdW": 1.25, "RPBE": 1.36}, {"member": "Ru(10-15)", "rev-vdW-DF2": 1.76, "r²SCAN+rVV10": 1.86, "optB88-vdW": 1.79, "RPBE": 1.85}], "agreement": {"margin": 0.05, "all methods but RPBE": {"on_each_member's_sign": {"agree": 3, "disagree": 0}, "on_each_pair's_order": {"agree": 3, "disagree": 0}}, "all methods": {"on_each_member's_sign": {"agree": 3, "disagree": 0}, "on_each_pair's_order": {"agree": 3, "disagree": 0}}, "r²SCAN+rVV10 against rev-vdW-DF2": {"on_each_member's_sign": {"agree": 3, "disagree": 0}, "on_each_pair's_order": {"agree": 3, "disagree": 0}, "mean_difference": 0.0667, "mean_absolute_difference_as_percent_of_the_mean_size": 4.5, "mean_absolute_difference_in_changes_between_members_as_percent_of_their_mean_size": 12.7}, "optB88-vdW against rev-vdW-DF2": {"on_each_member's_sign": {"agree": 3, "disagree": 0}, "on_each_pair's_order": {"agree": 3, "disagree": 0}, "mean_difference": 0.0467, "mean_absolute_difference_as_percent_of_the_mean_size": 3.1, "mean_absolute_difference_in_changes_between_members_as_percent_of_their_mean_size": 7.3}, "RPBE against rev-vdW-DF2": {"on_each_member's_sign": {"agree": 3, "disagree": 0}, "on_each_pair's_order": {"agree": 3, "disagree": 0}, "mean_difference": 0.117, "mean_absolute_difference_as_percent_of_the_mean_size": 7.9, "mean_absolute_difference_in_changes_between_members_as_percent_of_their_mean_size": 10.9}}}]}